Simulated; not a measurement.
{"formula": "CaCoSi2", "space_group": "P2_1/m", "property": "plasma frequency and Fermi velocity", "method": {"name": "r²SCAN", "program": "The DFT code and BoltzTraP2 26.3.1", "known_error": "In our tests on 28 metals, its plasma frequencies missed the measured ones by 13% in the median and were mostly too high, most of all in the magnets Fe and FeSn, at 1.7 and 2.6 times the measured."}, "notes": ["BoltzTraP2 interpolated the bands from 435 irreducible k-points. The sums over the Fermi surface are at 300 K, without spin–orbit coupling. The plasma frequency is Drude's, unscreened. All electrons are taken to have one mean free path λ, which isn't calculated. Correlations that make electrons heavier are left out.", "The remaining notes are on the crystal's structure and ground state.", "r²SCAN puts the magnetic metals Cr, Fe and Co too low in energy beside many of their compounds, so one that has been made can seem unstable, most of all where that element is among its competing phases."], "values": {"plasma_frequency_eV": 3.15, "rms_fermi_velocity_1e5_m_per_s": 4.46, "resistivity_times_mean_free_path_1e-16_ohm_m2": 23.7, "lowest_plasma_frequency_eV": 2.28, "highest_plasma_frequency_eV": 3.84, "resistivity_times_mean_free_path_along_best_axis_1e-16_ohm_m2": 17.2, "resistivity_times_mean_free_path_along_worst_axis_1e-16_ohm_m2": 33.7}, "structure": {"cell": {"a": 4.354, "b": 3.922, "c": 7.898, "beta": 103.38}, "sites": [["Ca", "2e", 0.096, 0.25, 0.2004], ["Co", "2e", 0.3819, 0.25, 0.6053], ["Si", "2e", 0.4653, 0.25, 0.9045], ["Si", "2e", 0.8299, 0.25, 0.5084]], "relaxed_in": "r²SCAN", "starting_structure": "a calculated one from the Alexandria database"}, "ground_state": {"method": "r²SCAN", "program": "dft", "energy_above_hull_meV_per_atom": 17, "magnetic_order": "none"}, "notes_on_the_results": {"notes": ["The plasma frequency is 3.84 eV along b, 3.13 at 3° from a and 2.28 at 3° from the normal to the ab plane, with a root mean square of 3.15. On their own k-mesh, these sums have 0.31 states per eV and atom at the Fermi level.", "The resistivity times λ is 17.2 × 10⁻¹⁶ Ω m² along b, 25.7 at 5° from the normal to the bc plane and 33.7 at 5° from c, with a harmonic mean of 23.7."]}, "run_times": {"this_property": ["r²SCAN single point with band energies, 3 runs (8 atoms, 336 k-points): from 11 s (bands at 435 k-points) to 16 s (bands at 320 k-points) on 16 vCPUs (AMD EPYC), summing to 39 s.", "BoltzTraP2, band interpolation and Boltzmann transport, 2 runs (8 atoms, 6 bands): 3 s (158 irreducible k-points) and 4 s (435 irreducible k-points) on 4 vCPUs (Intel Xeon).", "Together these used 11 vCPU-minutes."]}}